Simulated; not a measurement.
{"formula": "Zr2Cu2Si2AsP", "space_group": "P4mm", "property": "optical response and colour of a metal", "method": {"name": "r²SCAN", "program": "dft", "known_error": "In our tests on 21 metals, its reflectance near 633 nm missed the measured one by 4 percentage points in the median, but by 19 to 28 in copper, TiN and AuAl₂, and in an earlier test by 38 in VN."}, "notes": ["The spectrum is that of independent particles, without local fields or spin–orbit coupling. The free electrons' damping isn't calculated, but taken as 0.1 eV. The transitions between bands are smeared by 0.1 eV, and their lifetimes, which would smooth peaks and dips, are left out.", "A reflectance is a flat surface's at normal incidence, and the colour is that of its mirror reflection in daylight. They and ε are means over polarisations. The film is free-standing and has that mean ε, and the sunlight is AM1.5G. The sphere is far smaller than the wavelength, and a value for a range is a mean over photon energy.", "r²SCAN puts the filled d bands of Cu too high, so any transitions from them begin too low, in a true metal by some tenths of an eV.", "The lowest plasmon is taken as the first energy at which ε₁ rises through zero with an ε₂ under 2, or under 5 if that zero is sharp. The strongest peak of energy loss can lie far higher. Over 8 eV ε₁ often grazes zero, so the plasmon can be many eV wide, and another zero could have counted. Its energy hasn't been tested against measurement."], "structure": {"cell": {"a": 3.614, "c": 9.618}, "sites": [["Zr", "1a", 0, 0, 0], ["Zr", "1b", 0.5, 0.5, 0.4495], ["Cu", "2c", 0.5, 0, 0.7365], ["Si", "2c", 0.5, 0, 0.2252], ["As", "1a", 0, 0, 0.555], ["P", "1b", 0.5, 0.5, 0.8995]], "relaxed_in": "r²SCAN", "starting_structure": "a calculated one from the Open Quantum Materials Database"}, "values": {"unscreened_plasma_energy_of_free_electrons_eV": 3.26, "least_unscreened_plasma_energy_over_polarisations_eV": 2.13, "polarisation_of_plasmon_and_onset": "across c", "lowest_plasmon_eV": 18.56, "interband_onset_eV": null, "reflectance_percent": {"450 nm": 44, "550 nm": 48, "633 nm": 49, "650 nm": 49}, "permittivity_at_633_nm": {"ε1": 7.7, "ε2": 20}, "interband_ε2": {"0.5 eV": 31, "0.75 eV": 31, "1 eV": 24, "1.25 eV": 20, "1.5 eV": 20, "2 eV": 19, "3 eV": 15, "5 eV": 13}, "colour_CIELAB": {"L*": 75, "a*": -2, "b*": 3, "C*": 4}, "sunlight_absorbed_by_an_opaque_piece_percent": 49, "daylight_through_a_10_nm_film_percent": 24, "width_of_hyperbolic_range_eV": 0.0, "absorption_of_a_small_sphere_in_water_um2_per_um3": {"400 to 700 nm": 12, "700 to 1350 nm": 4.9}, "mean_interband_ε2_from_800_to_2500_nm": 25}, "ground_state": {"method": "r²SCAN", "program": "dft", "energy_above_hull_meV_per_atom": 45, "magnetic_order": "none"}, "notes_on_the_results": {"notes": ["The free electrons' plasma energy is 3.26 eV (3.7 across c and 2.1 along c). The plasmon is given for light polarised across c, where the crystal conducts best. That polarisation's ε₁ first rises through zero at 1.08 eV, but with an ε₂ of 26 that is too damped to count as a plasmon. The lowest zero that is sharp, or has little loss, is the plasmon at 18.56 eV.", "Up to 8 eV, the mean ε₂ of the transitions between bands has a local peak of 34 at 0.6 eV. For light polarised across c, the ε₂ of the transitions between bands is already over 1 at 0.3 eV, the lowest energy that is looked at, so no onset is given. A clear window, in which it stays under 1 just above the plasmon, is looked for only where the plasmon lies under 5 eV.", "At 633 nm, depending on the polarisation, it reflects 48% across c and 51% along c, a contrast of 3 points.", "The absorption of a small sphere of it in water has no strong, clear peak between 0.5 and 5 eV, but rises to 40 μm² per μm³ by 5 eV. The sphere's plasmon needs ε₁ near −3.5 and a small ε₂.", "From 0.35 eV to 1.07 eV, ε₁ is negative for one polarisation and positive for another, and that is the widest of several such stretches. But to count as hyperbolic it has to be larger in size than ε₂ in both, and no such range is 0.05 eV wide. Within that stretch it comes nearest at 0.40 eV, where ε is −26 + 52i across c and 8.4 + 17i along c."]}, "run_times": {"this_property": ["r²SCAN single point with independent-particle optics (8 atoms, 432 k-points, 95 bands, k·p interpolation between the k-points): 72 s on 4 vCPUs (AMD EPYC)."]}}